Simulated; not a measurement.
{"material": "AgTaO₃/YScO₃ on La₀.₅Bi₀.₅ScO₃(001)", "family": "junctions of perovskite oxides", "design": {"substrate": "La0.5Bi0.5ScO3", "face": "001", "first": "AgTaO3", "second": "YScO3"}, "junction": "AgTaO₃/YScO₃ on La₀.₅Bi₀.₅ScO₃(001)", "structure": "perovskite", "substrate": "La₀.₅Bi₀.₅ScO₃", "face": "(001)", "method": {"program": "dft", "version": "0.2.0 for most permittivities and relaxations of superlattices", "settings": "PAW at 520 eV. Each layer is relaxed in r²SCAN as a strained bulk crystal. Its band edges are those of a dielectric-dependent hybrid, which is PBE0 with its share of exact exchange set once to the inverse of the layer's electronic permittivity in r²SCAN. r²SCAN adds the shifts from a finer k-mesh and from spin–orbit coupling. The potentials at the atoms of an r²SCAN superlattice line up the two layers, whose middles are held while the interfaces relax, and the barriers are the mean of its two interfaces'."}, "check_against_measurements": {"summary": "The barrier for holes was compared with five measured junctions (Schafranek et al., 2011; Treske et al., 2015; Baniecki et al., 2017; Kim et al., 2019; Hoffmann et al., 2026), which are too few for a verdict. Two of the five are photoemission values that their authors think 0.3 and 0.4 eV too small, and two more junctions were left out since laboratories disagree. Its mean error was 0.58 eV in a value, more than the measured values' mean size of 0.34 eV, and 0.43 eV in a change between two junctions, which beats predicting no change (0.73 eV) only through one of the five. Two barriers calculated as 1.1 eV were measured as 0.16 and 0.30 eV, and one calculated as −0.54 eV as 0.15 eV. HSE06, which hadn't been chosen beforehand, did better on the same five, with 0.37 eV in a value and 0.16 eV in a change. The barrier for electrons did worse than predicting no change, with a mean error of 1.2 eV on six junctions, whose values were derived from valence offsets and gaps, or from tunnelling fits that their authors call underestimates (Kim et al., 2017 and 2019; Cho et al., 2021). Alloys and the gaps are unchecked.", "properties": {"barrier for holes": {"bar": "missed, with too few cases, an error in a change of 0.43 eV, against a bar of 0.35 and 0.73 for predicting no change, and an error in a value of 0.58 eV, against a bar of 0.17", "least_change_taken_as_resolved": "0.75 eV"}}, "failed": {"barrier for electrons": "an error in a change of 0.83 eV, against a bar of 0.13 and 0.27 for predicting no change"}}, "warnings": "An alloy is one small ordered cell, the interfaces are undoped, and the atoms don't vibrate. Whether a layer could be grown, or would relax its strain, separate or take another structure, is untested. Each bulk layer keeps a centre of inversion, so a ferroelectric is calculated unpolarised. The superlattice's free planes can polarise. In five junctions with a titanate, barring their moves in the plane changed the r²SCAN line-up by up to 0.05 eV. Relaxed in the DFT code's r²SCAN, eleven alloys' lattice constants lay from 0.1% below to 0.8% above the interpolated ones, so an alloy's strains can be out by that much. Two B cations in equal amounts are in rock-salt order, whose gap may be far from a random alloy's. The layers share an AO plane at one interface and a BO₂ plane at the other, and the barriers are the mean of the two. Those planes leave no charge even where the cations' valences differ, so any electron gas is left out.", "definitions": "The barrier for electrons is the second layer's conduction edge less the first's, and that for holes is the first's valence edge less the second's. Of the four methods, the last is the result, and the only one that the check against measurements speaks of. The substrate only sets the lattice in the plane. Strain is positive under tension, against a lattice that in an alloy is interpolated linearly between calculated ones.", "barriers_from_the_first_layer_into_the_second_eV": {"r²SCAN": {"electrons": 2.131, "holes": 0.224}, "HSE06": {"electrons": 2.37, "holes": 0.185}, "dielectric-dependent hybrid": {"electrons": 2.52, "holes": 0.545}, "that hybrid with spin–orbit coupling": {"electrons": 2.538, "holes": 0.628}}, "calculated_alignment": "straddling (type I)", "layers": [{"material": "AgTaO₃", "is_an_ordered_model_of_an_alloy": false, "strains_along_the_cell_vectors_in_the_plane_percent": [2.9, 2.9], "principal_strains_in_the_plane_percent": [2.9, 2.9], "strain_along_the_growth_percent": -1.25, "mean_bonds_A": {"Ta–O": 2.011}, "mean_B_O_B_angles_degrees": {"in the plane": 167.3, "across the plane": 160.2}, "electronic_permittivity_r2scan": 5.95, "share_of_exact_exchange": 0.168, "orbitals_of_the_edges_r2scan": {"valence": {"O 2p": 0.635, "Ag 4d": 0.365}, "conduction": {"Ta 5d": 0.999}}, "gap_eV": {"r²SCAN": 2.211, "HSE06": 3.238, "dielectric-dependent hybrid": 3.27, "that hybrid with spin–orbit coupling": 3.168}, "structure_before_relaxing_A": {"symbols": ["O", "O", "O", "O", "O", "O", "O", "O", "O", "O", "O", "O", "Ta", "Ta", "Ta", "Ta", "Ag", "Ag", "Ag", "Ag"], "cell": [[5.715, 0.0, 0.0], [0.0, 5.715, 0.0], [0.0, 0.0, 7.720487]], "positions": [[1.285875, 1.571625, -0.193025], [4.143375, 1.285875, 0.193025], [1.571625, 4.429125, -0.193025], [4.429125, 4.143375, 0.193025], [0.28573, 0.0, 1.930122], [2.57177, 2.8575, 1.930122], [1.285875, 1.571625, 4.053269], [4.143375, 1.285875, 3.667218], [1.571625, 4.429125, 4.053269], [4.429125, 4.143375, 3.667218], [-0.28573, 0.0, 5.790365], [3.14323, 2.8575, 5.790365], [0.0, 0.0, 0.0], [2.8575, 2.8575, 0.0], [0.0, 0.0, 3.860243], [2.8575, 2.8575, 3.860243], [2.8575, 0.0, 1.930122], [0.0, 2.8575, 1.930122], [2.8575, 0.0, 5.790365], [0.0, 2.8575, 5.790365]]}, "structure_after_relaxing_A": {"symbols": ["O", "O", "O", "O", "O", "O", "O", "O", "O", "O", "O", "O", "Ta", "Ta", "Ta", "Ta", "Ag", "Ag", "Ag", "Ag"], "cell": [[5.715, 0.0, 0.0], [0.0, 5.715, 0.0], [0.0, 0.0, 7.755571]], "positions": [[1.428517, 1.428968, 7.531497], [4.286017, 1.428532, 0.224075], [1.428983, 4.286468, 7.531497], [4.286483, 4.286032, 0.224075], [0.338452, 8.2e-05, 1.938893], [2.519048, 2.857582, 1.938893], [1.428517, 1.428968, 4.10186], [4.286017, 1.428532, 3.653711], [1.428983, 4.286468, 4.10186], [4.286483, 4.286032, 3.653711], [5.376548, -8.2e-05, 5.816679], [3.195952, 2.857418, 5.816679], [-0.0, -0.0, 0.0], [2.8575, 2.8575, 0.0], [0.0, -0.0, 3.877786], [2.8575, 2.8575, 3.877786], [2.883535, -4e-05, 1.938893], [-0.026035, 2.85746, 1.938893], [2.831465, 4e-05, 5.816679], [0.026035, 2.85754, 5.816679]]}}, {"material": "YScO₃", "is_an_ordered_model_of_an_alloy": false, "strains_along_the_cell_vectors_in_the_plane_percent": [2.53, 2.53], "principal_strains_in_the_plane_percent": [2.53, 2.53], "strain_along_the_growth_percent": -2.0, "mean_bonds_A": {"Sc–O": 2.121}, "mean_B_O_B_angles_degrees": {"in the plane": 142.1, "across the plane": 134.9}, "electronic_permittivity_r2scan": 4.37, "share_of_exact_exchange": 0.229, "orbitals_of_the_edges_r2scan": {"valence": {"O 2p": 0.99, "Y 4d": 0.005}, "conduction": {"O 2p": 0.055, "Sc 3d": 0.793, "Y 4d": 0.151}}, "gap_eV": {"r²SCAN": 4.566, "HSE06": 5.793, "dielectric-dependent hybrid": 6.335, "that hybrid with spin–orbit coupling": 6.334}, "structure_before_relaxing_A": {"symbols": ["O", "O", "O", "O", "O", "O", "O", "O", "O", "O", "O", "O", "Sc", "Sc", "Sc", "Sc", "Y", "Y", "Y", "Y"], "cell": [[5.715, 0.0, 0.0], [0.0, 5.715, 0.0], [0.0, 0.0, 7.765724]], "positions": [[1.285875, 1.571625, -0.194139], [4.143375, 1.285875, 0.194139], [1.571625, 4.429125, -0.194139], [4.429125, 4.143375, 0.194139], [0.285756, 0.0, 1.941431], [2.571744, 2.8575, 1.941431], [1.285875, 1.571625, 4.077001], [4.143375, 1.285875, 3.688723], [1.571625, 4.429125, 4.077001], [4.429125, 4.143375, 3.688723], [-0.285756, 0.0, 5.824293], [3.143256, 2.8575, 5.824293], [0.0, 0.0, 0.0], [2.8575, 2.8575, 0.0], [0.0, 0.0, 3.882862], [2.8575, 2.8575, 3.882862], [2.8575, 0.0, 1.941431], [0.0, 2.8575, 1.941431], [2.8575, 0.0, 5.824293], [0.0, 2.8575, 5.824293]]}, "structure_after_relaxing_A": {"symbols": ["O", "O", "O", "O", "O", "O", "O", "O", "O", "O", "O", "O", "Sc", "Sc", "Sc", "Sc", "Y", "Y", "Y", "Y"], "cell": [[5.715, 0.0, 0.0], [0.0, 5.715, 0.0], [0.0, 0.0, 7.725571]], "positions": [[1.078034, 1.788738, 7.246087], [3.935534, 1.068762, 0.479483], [1.779466, 4.646238, 7.246087], [4.636966, 3.926262, 0.479483], [0.726083, 0.338893, 1.931393], [2.131417, 3.196393, 1.931393], [1.078034, 1.788738, 4.342268], [3.935534, 1.068762, 3.383302], [1.779466, 4.646238, 4.342268], [4.636966, 3.926262, 3.383302], [4.988917, -0.338893, 5.794178], [3.583583, 2.518607, 5.794178], [0.0, 0.0, -0.0], [2.8575, 2.8575, -0.0], [-0.0, 0.0, 3.862785], [2.8575, 2.8575, 3.862785], [2.895207, -0.312229, 1.931393], [-0.037707, 2.545271, 1.931393], [2.819793, 0.312229, 5.794178], [0.037707, 3.169729, 5.794178]]}}], "superlattice": {"thicknesses_A": {"AgTaO₃": 21.3, "YScO₃": 25.1}, "atoms_held": [1, 3, 6, 8, 11, 14, 17, 20, 23, 26, 29, 31, 34, 36, 39, 42, 45, 48, 51, 53, 56, 59, 63, 66, 70, 73, 76, 79, 82, 85, 89, 92, 95, 98, 102, 105, 108, 111, 115, 118], "structure_before_relaxing_A": {"symbols": ["O", "O", "O", "O", "O", "O", "O", "O", "O", "O", "O", "O", "O", "O", "O", "O", "O", "O", "O", "O", "O", "O", "O", "O", "O", "O", "O", "O", "O", "O", "O", "O", "O", "Ta", "Ta", "Ta", "Ta", "Ta", "Ta", "Ta", "Ta", "Ta", "Ta", "Ta", "Ag", "Ag", "Ag", "Ag", "Ag", "Ag", "Ag", "Ag", "Ag", "Ag", "Ag", "O", "O", "O", "O", "O", "O", "O", "O", "O", "O", "O", "O", "O", "O", "O", "O", "O", "O", "O", "O", "O", "O", "O", "O", "O", "O", "O", "O", "O", "O", "O", "O", "O", "O", "O", "O", "O", "O", "O", "Sc", "Sc", "Sc", "Sc", "Sc", "Sc", "Sc", "Sc", "Sc", "Sc", "Sc", "Sc", "Sc", "Y", "Y", "Y", "Y", "Y", "Y", "Y", "Y", "Y", "Y", "Y", "Y", "Y"], "cell": [[5.715, 0.0, 0.0], [0.0, 5.715, 0.0], [0.0, 0.0, 46.435926]], "positions": [[1.428517, 1.428968, 46.211852], [1.428517, 1.428968, 7.531497], [1.428517, 1.428968, 15.287068], [4.286017, 1.428532, 7.979646], [4.286017, 1.428532, 15.735217], [1.428983, 4.286468, 46.211852], [1.428983, 4.286468, 7.531497], [1.428983, 4.286468, 15.287068], [4.286483, 4.286032, 7.979646], [4.286483, 4.286032, 15.735217], [0.338452, 8.2e-05, 1.938893], [0.338452, 8.2e-05, 9.694464], [0.338452, 8.2e-05, 17.450035], [2.519048, 2.857582, 1.938893], [2.519048, 2.857582, 9.694464], [2.519048, 2.857582, 17.450035], [1.428517, 1.428968, 4.10186], [1.428517, 1.428968, 11.857431], [1.428517, 1.428968, 19.613002], [4.286017, 1.428532, 3.653711], [4.286017, 1.428532, 11.409282], [4.286017, 1.428532, 19.164853], [1.428983, 4.286468, 4.10186], [1.428983, 4.286468, 11.857431], [1.428983, 4.286468, 19.613002], [4.286483, 4.286032, 3.653711], [4.286483, 4.286032, 11.409282], [4.286483, 4.286032, 19.164853], [5.376548, 5.714918, 5.816679], [5.376548, 5.714918, 13.57225], [3.195952, 2.857418, 5.816679], [3.195952, 2.857418, 13.57225], [3.195952, 2.857418, 21.327821], [-0.0, -0.0, -0.0], [-0.0, -0.0, 7.755571], [-0.0, -0.0, 15.511142], [2.8575, 2.8575, 7.755571], [2.8575, 2.8575, 15.511142], [-0.0, -0.0, 3.877786], [-0.0, -0.0, 11.633357], [-0.0, -0.0, 19.388928], [2.8575, 2.8575, 3.877786], [2.8575, 2.8575, 11.633357], [2.8575, 2.8575, 19.388928], [2.883535, 5.71496, 1.938893], [2.883535, 5.71496, 9.694464], [2.883535, 5.71496, 17.450035], [5.688965, 2.85746, 1.938893], [5.688965, 2.85746, 9.694464], [5.688965, 2.85746, 17.450035], [2.831465, 4e-05, 5.816679], [2.831465, 4e-05, 13.57225], [0.026035, 2.85754, 5.816679], [0.026035, 2.85754, 13.57225], [0.026035, 2.85754, 21.327821], [1.078034, 1.788738, 22.779729], [1.078034, 1.788738, 30.5053], [1.078034, 1.788738, 38.230871], [3.935534, 1.068762, 23.738696], [3.935534, 1.068762, 31.464267], [3.935534, 1.068762, 39.189838], [3.935534, 1.068762, 0.479483], [1.779466, 4.646238, 22.779729], [1.779466, 4.646238, 30.5053], [1.779466, 4.646238, 38.230871], [4.636966, 3.926262, 23.738696], [4.636966, 3.926262, 31.464267], [4.636966, 3.926262, 39.189838], [4.636966, 3.926262, 0.479483], [0.726083, 0.338893, 25.190606], [0.726083, 0.338893, 32.916177], [0.726083, 0.338893, 40.641748], [2.131417, 3.196393, 25.190606], [2.131417, 3.196393, 32.916177], [2.131417, 3.196393, 40.641748], [1.078034, 1.788738, 27.601481], [1.078034, 1.788738, 35.327052], [1.078034, 1.788738, 43.052623], [3.935534, 1.068762, 26.642515], [3.935534, 1.068762, 34.368086], [3.935534, 1.068762, 42.093657], [1.779466, 4.646238, 27.601481], [1.779466, 4.646238, 35.327052], [1.779466, 4.646238, 43.052623], [4.636966, 3.926262, 26.642515], [4.636966, 3.926262, 34.368086], [4.636966, 3.926262, 42.093657], [4.988917, 5.376107, 21.32782], [4.988917, 5.376107, 29.053391], [4.988917, 5.376107, 36.778962], [4.988917, 5.376107, 44.504533], [3.583583, 2.518607, 29.053391], [3.583583, 2.518607, 36.778962], [3.583583, 2.518607, 44.504533], [-0.0, -0.0, 23.259213], [-0.0, -0.0, 30.984784], [-0.0, -0.0, 38.710355], [2.8575, 2.8575, 23.259213], [2.8575, 2.8575, 30.984784], [2.8575, 2.8575, 38.710355], [2.8575, 2.8575, 0.0], [-0.0, -0.0, 27.121998], [-0.0, -0.0, 34.847569], [-0.0, -0.0, 42.57314], [2.8575, 2.8575, 27.121998], [2.8575, 2.8575, 34.847569], [2.8575, 2.8575, 42.57314], [2.895207, 5.402771, 25.190606], [2.895207, 5.402771, 32.916177], [2.895207, 5.402771, 40.641748], [5.677293, 2.545271, 25.190606], [5.677293, 2.545271, 32.916177], [5.677293, 2.545271, 40.641748], [2.819793, 0.312229, 21.32782], [2.819793, 0.312229, 29.053391], [2.819793, 0.312229, 36.778962], [2.819793, 0.312229, 44.504533], [0.037707, 3.169729, 29.053391], [0.037707, 3.169729, 36.778962], [0.037707, 3.169729, 44.504533]]}, "structure_after_relaxing_A": {"symbols": ["O", "O", "O", "O", "O", "O", "O", "O", "O", "O", "O", "O", "O", "O", "O", "O", "O", "O", "O", "O", "O", "O", "O", "O", "O", "O", "O", "O", "O", "O", "O", "O", "O", "Ta", "Ta", "Ta", "Ta", "Ta", "Ta", "Ta", "Ta", "Ta", "Ta", "Ta", "Ag", "Ag", "Ag", "Ag", "Ag", "Ag", "Ag", "Ag", "Ag", "Ag", "Ag", "O", "O", "O", "O", "O", "O", "O", "O", "O", "O", "O", "O", "O", "O", "O", "O", "O", "O", "O", "O", "O", "O", "O", "O", "O", "O", "O", "O", "O", "O", "O", "O", "O", "O", "O", "O", "O", "O", "O", "Sc", "Sc", "Sc", "Sc", "Sc", "Sc", "Sc", "Sc", "Sc", "Sc", "Sc", "Sc", "Sc", "Y", "Y", "Y", "Y", "Y", "Y", "Y", "Y", "Y", "Y", "Y", "Y", "Y"], "cell": [[5.715, 0.0, 0.0], [0.0, 5.715, 0.0], [0.0, 0.0, 46.435926]], "positions": [[1.114051, 1.435499, 45.896481], [1.428517, 1.428968, 7.531497], [1.482482, 1.372705, 15.25212], [4.286017, 1.428532, 7.979646], [4.379137, 1.51146, 15.751412], [1.585299, 4.431892, 45.868421], [1.428983, 4.286468, 7.531497], [1.377725, 4.228298, 15.264332], [4.286483, 4.286032, 7.979646], [4.196142, 4.366434, 15.743949], [0.391101, -0.003028, 1.928343], [0.338452, 8.2e-05, 9.694464], [0.389232, -0.054872, 17.436549], [2.455294, 2.902099, 2.011015], [2.519048, 2.857582, 9.694464], [2.468452, 2.780467, 17.442591], [1.568295, 1.260952, 4.134704], [1.428517, 1.428968, 11.857431], [1.372705, 1.444005, 19.718945], [4.389328, 1.473371, 3.634414], [4.286017, 1.428532, 11.409282], [4.190092, 1.241993, 19.111728], [1.30886, 4.14936, 4.156523], [1.428983, 4.286468, 11.857431], [1.731996, 4.487489, 19.741832], [4.23267, 4.334716, 3.656155], [4.286483, 4.286032, 11.409282], [4.457926, 4.122456, 19.002247], [5.37314, 5.746784, 5.818506], [5.376548, 5.714918, 13.57225], [3.194688, 2.88819, 5.824766], [3.195952, 2.857418, 13.57225], [3.363209, 2.668085, 21.18165], [-0.069983, -0.062786, 0.047093], [0.0, 0.0, 7.755571], [0.013472, 0.175712, 15.506521], [2.8575, 2.8575, 7.755571], [2.851433, 3.034672, 15.500231], [6e-06, -0.218779, 3.906726], [0.0, 0.0, 11.633357], [-0.004165, 0.143396, 19.379681], [2.878946, 2.624855, 3.863069], [2.8575, 2.8575, 11.633357], [2.938527, 3.063042, 19.34887], [2.835291, 5.547786, 1.996897], [2.883535, 5.71496, 9.694464], [2.852555, 5.820394, 17.370088], [5.761776, 2.710981, 1.973705], [5.688965, 2.85746, 9.694464], [5.756698, 2.923394, 17.387524], [2.83497, -0.09979, 5.841973], [2.831465, 4e-05, 13.57225], [0.017625, 2.76641, 5.837455], [0.026035, 2.85754, 13.57225], [0.026061, 3.023445, 21.509352], [1.305809, 1.645861, 22.749403], [1.078034, 1.788738, 30.5053], [1.069644, 1.790113, 38.241564], [4.048173, 1.136514, 23.577714], [3.935534, 1.068762, 31.464267], [3.934798, 1.066168, 39.194041], [3.975727, 0.882315, 0.2038], [1.989099, 4.770873, 22.890712], [1.779466, 4.646238, 30.5053], [1.776243, 4.643404, 38.237677], [4.601339, 4.037266, 23.864781], [4.636966, 3.926262, 31.464267], [4.624178, 3.931286, 39.219412], [4.749113, 3.84284, 0.187289], [0.753081, 0.335341, 25.168476], [0.726083, 0.338893, 32.916177], [0.726717, 0.323881, 40.63871], [2.132856, 3.197357, 25.171684], [2.131417, 3.196393, 32.916177], [2.138838, 3.173152, 40.646126], [1.128469, 1.763297, 27.607946], [1.078034, 1.788738, 35.327052], [1.107018, 1.735815, 43.06864], [4.013396, 1.110353, 26.531201], [3.935534, 1.068762, 34.368086], [3.957186, 1.033684, 42.096804], [1.797599, 4.631425, 27.613691], [1.779466, 4.646238, 35.327052], [1.818664, 4.633844, 43.008858], [4.697517, 3.894525, 26.705328], [4.636966, 3.926262, 34.368086], [4.689389, 3.86265, 42.161618], [5.142512, 5.498142, 21.199211], [4.995446, 5.392241, 29.044783], [4.988917, 5.376107, 36.778962], [5.043783, 5.371369, 44.517268], [3.590456, 2.505688, 29.047363], [3.583583, 2.518607, 36.778962], [3.531347, 2.488744, 44.513383], [0.105422, -0.057421, 23.238073], [0.0, 0.0, 30.984784], [-0.006671, -0.004207, 38.706958], [2.863071, 2.916718, 23.255041], [2.8575, 2.8575, 30.984784], [2.85628, 2.852402, 38.711176], [2.922778, 2.866253, 0.049152], [0.036799, -0.00772, 27.103897], [0.0, 0.0, 34.847569], [0.021489, -0.035912, 42.559024], [2.875154, 2.869867, 27.108394], [2.8575, 2.8575, 34.847569], [2.862698, 2.824836, 42.577776], [2.954556, 5.435936, 25.080716], [2.895207, 5.402771, 32.916177], [2.886151, 5.388629, 40.644224], [5.656267, 2.53006, 25.196276], [5.677293, 2.545271, 32.916177], [5.679522, 2.524795, 40.640506], [2.861509, 0.419926, 21.429993], [2.811633, 0.312325, 29.060036], [2.819793, 0.312229, 36.778962], [2.775064, 0.284442, 44.523344], [0.040399, 3.170696, 29.020453], [0.037707, 3.169729, 36.778962], [0.018646, 3.109252, 44.511107]]}}, "run_times": ["r²SCAN relaxation of a strained layer in the DFT code, 4 runs (20 atoms): 24 to 63 s each on 16 vCPUs (AMD EPYC, Intel Xeon).", "r²SCAN bands and permittivity of a strained layer in the DFT code, 2 runs (20 atoms): 119 to 140 s each on 16 vCPUs (Intel Xeon).", "r²SCAN, HSE06, dielectric-dependent hybrid and spin–orbit levels of a strained layer in the DFT code, 2 runs (20 atoms): 217 to 235 s each on 16 vCPUs (Intel Xeon).", "r²SCAN relaxation of the superlattice (120 atoms): 547 s on 16 vCPUs (Intel Xeon)."]}